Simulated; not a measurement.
{"formula": "Cs2Li3GaO4", "space_group": "Ibam", "property": "lattice thermal conductivity", "of": {"temperature_K": 600}, "method": {"name": "the phonons' Boltzmann equation with three-phonon, four-phonon and isotope scattering, and wave-like tunnelling between branches, on forces from r²SCAN", "program": "The DFT code, phono3py 4.13 and FourPhonon 1.3, with our own scripts for the force constants", "known_error": "In our tests near 300 K, some in PBEsol, crystals that were too anharmonic for this method or had imaginary modes came out at 0.3 to 4 times the measured value."}, "notes": ["The crystal is taken as perfectly ordered, and any mixing of its elements on one kind of site, as in a solid solution, would usually lower the conductivity, and greatly if their masses differ widely.", "Wavevectors q are in the reciprocal axes of the conventional cell.", "The remaining notes are on the crystal's structure and ground state.", "The gap in r²SCAN is typically 20 to 30% too narrow, by our tests."], "caution": "Some of these results are doubtful; see the notes after them.", "values": {"conductivity_W_per_m_K": null}, "structure": {"cell": {"a": 5.021, "b": 9.987, "c": 11.854}, "sites": [["Cs", "8j", 0.2394, 0.1276, 0], ["Li", "4a", 0, 0, 0.25], ["Li", "8g", 0, 0.2404, 0.25], ["Ga", "4b", 0.5, 0, 0.25], ["O", "16k", 0.2329, 0.3822, 0.1765]], "relaxed_in": "r²SCAN", "starting_structure": "a calculated one from the Materials Project"}, "ground_state": {"method": "r²SCAN", "program": "dft", "energy_above_hull_meV_per_atom": 0, "magnetic_order": "none"}, "notes_on_the_results": {"notes": ["The conductivity isn't settled, since in displacements as large as thermal motion's at 600 K the cubic forces are 32.5% of the harmonic ones, and we trust force constants of the lattice at rest only up to 30%. The fitted force constants give no imaginary phonon.", "Its phonons' widths are on average 8.0% of their frequencies, where we trust this perturbation theory only up to 8%. The solution itself came to 1.76 W/(m K), as a mean over directions. That and the figures below may be far off, and count as no values. In our tests, crystals that were too anharmonic mostly came out at 0.4 to 0.9 times their measured conductivities, but CuI at 4 times. The force constants were fitted to the forces in 70 randomly displaced supercells, with Born charges found by perturbation theory with r²SCAN.", "By direction, the solution came to 2.54 W/(m K) along a, 2.25 along b and 0.50 along c.", "The heat capacity is 2.62 MJ/(m³ K). In displacements as large as classical thermal motion's, the cubic forces are 33% of the harmonic ones. The strongest bonds set that figure, which says little of a loosely held atom. Over all the modes, most of which carry little heat, the phonons' widths are on average 8.0% of their frequencies. Four-phonon collisions make 21% of the scattering of those that carry the heat.", "Half of the heat is carried by phonons below 72 cm⁻¹, and nine tenths below 271, in a spectrum that reaches 656. Half is carried by free paths of over 2.9 nm, in modes that hold 5.2% of the heat capacity. Half is carried by phonons that are faster than 2.3 km/s, and half by those that live longer than 1.1 ps. These medians follow whichever modes still carry the heat, so more scattering can raise them. Those figures are of the mean over directions. In the worst one, half of the heat is carried by modes that hold 0.48% of the heat capacity, and the carriers' velocities have a median component that way of 1.5 km/s, and their lifetimes a median of 1.6 ps. In the best, those are 3.7%, 1.8 km/s and 0.89 ps.", "By frequency, in steps of 50 cm⁻¹ from zero, the shares of the heat are 39, 22, 15, 8, 4, 3, 2 and 2%, with 4% above 400. By branch, counted from the lowest at each wavevector, the first 6 carry 13, 16, 10, 1, 1 and 5%, and the other 54 together 55%.", "These are the 8 modes with the largest shares of the heat on this mesh of 270 wavevectors, each with its number of equivalent wavevectors, its frequency, speed and lifetime, and their joint share: branch 3 at q = (0, 1/5, 0), ×2, 31 cm⁻¹, 3.9 km/s, 10 ps, 2.0%; branch 2 at q = (0, 1/5, 1/3), ×4, 30 cm⁻¹, 2.4 km/s, 10 ps, 1.9%; branch 3 at q = (1/9, 0, 0), ×2, 34 cm⁻¹, 3.7 km/s, 8.4 ps, 1.7%; branch 2 at q = (1/9, 0, 1/3), ×4, 31 cm⁻¹, 2.3 km/s, 7.4 ps, 1.2%; branch 1 at q = (0, 1/5, 1/3), ×4, 26 cm⁻¹, 2.5 km/s, 5.0 ps, 0.9%; branch 3 at q = (1/9, 1/5, 0), ×4, 47 cm⁻¹, 3.5 km/s, 2.6 ps, 0.9%; branch 2 at q = (0, 1/5, 0), ×2, 22 cm⁻¹, 3.0 km/s, 6.9 ps, 0.8%; branch 1 at q = (1/9, 2/5, 1/3), ×8, 32 cm⁻¹, 1.8 km/s, 6.0 ps, 0.8%. The modes nearest Γ also stand for the longer waves that the mesh misses, so their shares, and those of the lowest frequencies, depend on the mesh. The four-phonon rates are sampled at random, so the lifetime and share of a mode that is scattered mostly that way can be far off.", "It would be 23% higher without four-phonon scattering, the same with one isotope of each element, and 3% lower by relaxation times, which treat every collision as resisting the flow. Tunnelling between modes gives 31% of it, or 0.55 W/(m K), which is left out of the shares of the heat above. Our own correction for the longest sound waves, which phono3py's mesh samples poorly, gives 4% of the conductivity. In grains of 100 nm, whose walls scatter every phonon, it is 1.70 W/(m K), or 97% as much. That includes 0.55 W/(m K) of tunnelling, which was calculated again with the walls' scattering added to the modes' widths. Of the heat in those grains, tunnelling aside, half is carried below 75 cm⁻¹ and nine tenths below 284, and the lowest three branches carry 37%. With tunnelling, the conductivity within such a grain is 2.46 W/(m K) along a, 2.15 along b and 0.48 along c. Tunnelling isn't calculated again for the mean values without four-phonon scattering and with one isotope of each element, but is held at 0.55 W/(m K).", "By the fitted force constants, the lowest optical mode at Γ is 49 cm⁻¹, moving the atoms mostly along c, with 97% of its kinetic energy on Cs; and the lowest mode of the waves that double the cell, at q = (1/2, 0, 1/2), is 12 cm⁻¹, with 100% of its kinetic energy on Cs. Under 40 cm⁻¹ the fit can be off by tens of cm⁻¹, and can hide a weak instability. A mode can be low because its atoms are heavy, so these shares needn't show which atom is held most loosely.", "At 600 K its phonons are strongly damped. Heat then also shifts their frequencies, which is left out, and can change the value by a third or more.", "A separate calculation of its harmonic spectrum, by frozen waves, found no imaginary mode at its own wavevectors."]}, "run_times": {"this_property": ["Drawing of randomly displaced supercells: 2 s on 4 vCPUs (AMD EPYC).", "r²SCAN single point, 72 runs: from 9 s (60 atoms, 6 k-points) to 25 s (100 atoms, 4 k-points) on 16 vCPUs, summing to 16 min.", "r²SCAN single point, 2 runs (60 atoms, 3 k-points): 16 s each on 4 vCPUs (AMD EPYC).", "r²SCAN DFPT permittivity and Born charges with their ground state (20 atoms, 45 k-points, further k-points of its own for the field's response): 12 s on 16 vCPUs (AMD EPYC).", "phono3py and FourPhonon, phonon Boltzmann transport with three-phonon scattering and randomly sampled four-phonon processes, after a fit of force constants to given forces (20 atoms, 270 three-phonon q-points): 5.3 min on 16 vCPUs (AMD EPYC).", "Together these used 5.9 vCPU-hours."]}}